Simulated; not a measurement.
{"formula": "CsSmSiS4", "space_group": "P2_12_12_1", "property": "Bader charges", "method": {"name": "r²SCAN+rVV10, with Bader's analysis of the density", "program": "our DFT code", "known_error": "In our tests on ten compounds of lanthanides with 4f in the core, our DFT code's charge on the lanthanide was 0.03 to 0.08 e higher than VASP's, and no other element's differed by more."}, "notes": ["A Bader charge is not an oxidation state: in a salt it's usually smaller, and in an alloy it also counts how the atoms share the space.", "Our own script averages the atoms' charges, and gives any maximum of the density on a bond between two like atoms of a non-metal or metalloid to those atoms.", "The remaining notes are on the crystal's structure and ground state.", "Sm is calculated as trivalent, with its 4f electrons held in the core, so their moment and levels are left out. Its PAW file is pslibrary's, regenerated with an added f projector that was set by agreement with VASP.", "Sm's empty 4f level may really lie below the conduction band, and narrow the gap.", "The gap in r²SCAN+rVV10 is usually too narrow, unless a real 4f level lies inside it."], "structure": {"cell": {"a": 6.378, "b": 6.708, "c": 17.629}, "sites": [["Cs", "4a", -0.0032, 0.0098, 0.0325], ["Sm", "4a", 0.2069, 0.5164, 0.728], ["Si", "4a", 0.2109, 0.0182, 0.3353], ["S", "4a", 0.0517, 0.5147, 0.0933], ["S", "4a", 0.0698, 0.7489, 0.8564], ["S", "4a", 0.1061, 0.246, 0.8482], ["S", "4a", 0.1181, 0.0651, 0.221]], "relaxed_in": "r²SCAN+rVV10", "starting_structure": "a measured one from the Crystallography Open Database"}, "values": {"mean_charges_e": {"Cs": 0.84, "Sm": 1.98, "Si": 2.71, "S": -1.38}, "mean_basin_volumes_Å3": {"Cs": 38.1, "Sm": 17.8, "Si": 5.4, "S": 31.8}}, "ground_state": {"method": "r²SCAN+rVV10", "program": "our DFT code", "energy_above_hull_meV_per_atom": 0, "magnetic_order_without_4f_moments": "none"}, "run_times": {"this_property": ["Our DFT code, r²SCAN+rVV10 single point with Bader charges (28 atoms, 60 k-points): 32 s on 16 vCPUs (AMD EPYC)."]}}